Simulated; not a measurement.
{"material": "amorphous SiO₂/largely crystalline HfO₂ with an oxide layer of 50% Ba and 50% Rb", "family": "dipole layers between amorphous silica and largely crystalline hafnia", "design": {"dopant": "Ba", "codopant": "Rb", "share": 50}, "added_cations_1e14_per_cm2": {"Ba": 3.63, "Rb": 3.63}, "method": "Learned potentials made this structure. NEP89 quenched the two films, and PET-MAD relaxed them, and then, with every mass set to 25 u, melted the middle of the stack at 5000 K, held it at 3200 K for 4.5 ps, cooled it to 1400 K in 9 ps and then to 100 K, and relaxed it. r²SCAN at 500 eV (PAW, Γ point, dipole correction) then relaxed it for up to 12 steps, towards 0.12 eV/Å. Atoms tagged 0 stayed where the potentials put them, and those tagged 2 moved as one body. The undoped stacks' and crystalline oxides' values were calculated beforehand in the DFT code, with the same PAW files. A threshold shift is the vacuum step of a blank, which is the same stack with a layer of HfO₂, less this stack's.", "check_against_measurements": "This method missed its check: for six elements, differences between mean shifts were 0.32 V off, where 0.25 was allowed and predicting no change gives 0.44. That supports a large change's direction, and not its size. The other quantities are unchecked. No measured shift was compared for Ba. No measured shift was compared for Rb.", "limits": "There is no silicon channel, gate metal or fixed charge, and the layer was put at the interface by hand. The potentials have no explicit long-range electrostatics. PET-MAD's energies favour large dipoles more than r²SCAN's do, so it probably exaggerates differences between layers. The slab's free faces can set its gap. The melt's height is fixed by an assumed volume for each oxide, which the added thickness mostly repeats.", "note": "This is one small glass. Its step scatters from glass to glass by 0.6 to 1.2 V, depending on the layer, so only the mean of many is a prediction. A state's shares are as the DFT code divides it among the atoms, and another division would give other shares.", "zero_of_the_shifts": "The blank only adds HfO₂ to HfO₂, which should shift nothing, yet its vacuum step lies 0.26 ± 0.05 V from that of the stack with no layer, for an unknown cause. So the zero of these shifts is unsure by about that much, and those from the blank were mostly more negative than the measured ones.", "threshold_shift_of_all_cells_V": {"mean": -1.64, "standard_error": 0.106, "cells": 126, "mean_from_the_stack_with_no_layer": -1.378}, "r2SCAN": {"vacuum_step_hafnia_less_silica_eV": 0.568, "slab_gap_eV": 3.645, "highest_filled_state_shares": {"O": 0.95, "Si": 0.0, "Hf": 0.03, "Rb": 0.01, "Ba": 0.01}, "lowest_empty_state_shares": {"O": 0.72, "Si": 0.23, "Hf": 0.0, "Rb": 0.03, "Ba": 0.03}, "threshold_shift_V": -1.858, "largest_force_left_eV_per_angstrom": 0.436, "dopants": {"Ba": {"effective_coordination_number": 4.59, "oxygen_bond_angstrom": 2.641, "share_of_its_oxygens_on_Si": 0.37, "share_of_its_oxygens_on_Hf": 0.68}, "Rb": {"effective_coordination_number": 5.8, "oxygen_bond_angstrom": 2.88, "share_of_its_oxygens_on_Si": 0.64, "share_of_its_oxygens_on_Hf": 0.41}}, "Si_O_Si_bridges": 45, "oxygens_on_one_Si": 6, "O_O_bonds": 0}, "structure_from_the_learned_potentials": {"cell_angstrom": [10.5, 10.5, 30.0], "elements": "O Si O Si O O O Si Si Si Si O O O O O O O Si O O O O O O O O Si Si O O O Si Si Si Si O O O O O Si O Si Si O O Si O O O Si Si Si O O Si O O O O O O O O O O Si Si O O Si O O O Hf Hf O O O O Hf Hf O O Hf O O O Hf Hf O Hf O O O O O O Hf Hf Hf O Hf Hf O O O O O O O O O Hf Hf Hf O O O O Hf Hf O O O Hf O O Hf O Hf Hf O Hf O O O O Hf O O O O Rb Rb Rb O Ba O O Ba Rb O O O Ba Ba", "tags": "00011100100010000111001100100010110000110000111000011111110011111011111012211122112222122111112111222211121111111112222122222211112121212212222211111111111111", "positions_angstrom": [[5.39, 8.342, 6.042], [2.246, 3.444, 6.125], [2.34, 6.485, 8.11], [2.552, 8.883, 11.68], [9.093, 5.361, 10.907], [6.448, 8.955, 12.81], [1.194, 2.421, 5.408], [0.856, 8.887, 6.624], [7.85, 4.382, 10.361], [4.861, 2.137, 6.74], [2.404, 6.354, 6.48], [0.125, 1.775, 7.733], [9.952, 9.172, 10.357], [1.341, 10.381, 6.186], [5.27, 7.155, 8.357], [6.27, 3.005, 6.752], [5.158, 4.375, 8.6], [3.007, 3.927, 9.981], [1.761, 1.234, 11.324], [5.524, 6.581, 12.83], [3.773, 2.955, 5.833], [7.704, 4.504, 8.636], [9.031, 9.424, 12.817], [3.946, 4.616, 12.389], [3.962, 6.274, 6.112], [1.108, 8.76, 8.221], [2.534, 8.066, 10.297], [6.443, 4.4, 7.605], [5.823, 9.786, 6.655], [7.312, 9.922, 6.066], [7.667, 10.196, 10.754], [1.628, 7.661, 5.885], [6.303, 3.597, 15.374], [5.564, 4.963, 12.489], [0.986, 2.712, 8.713], [5.941, 8.342, 9.213], [6.418, 5.698, 6.613], [5.719, 9.681, 8.284], [2.793, 10.49, 11.473], [1.093, 8.697, 12.381], [4.353, 1.982, 8.291], [0.433, 1.247, 6.229], [5.031, 0.62, 6.182], [8.786, 10.09, 6.619], [10.336, 9.587, 11.896], [5.268, 8.312, 10.648], [3.758, 8.463, 12.688], [1.553, 7.498, 9.123], [9.752, 8.802, 6.356], [9.444, 0.815, 5.767], [1.853, 4.984, 5.79], [2.693, 3.992, 11.561], [0.128, 5.147, 10.416], [5.269, 8.028, 12.229], [0.334, 0.658, 11.921], [2.268, 2.51, 12.198], [7.563, 10.077, 12.399], [5.026, 2.552, 10.776], [0.121, 3.906, 9.36], [8.699, 10.322, 8.234], [7.581, 8.138, 9.287], [6.503, 4.957, 11.156], [6.307, 4.364, 13.807], [0.416, 6.6, 9.783], [1.544, 1.654, 9.807], [2.088, 3.343, 7.724], [1.246, 4.824, 11.604], [8.536, 9.417, 9.601], [4.413, 3.176, 9.476], [8.27, 2.961, 10.88], [7.23, 0.929, 13.088], [5.295, 6.881, 6.755], [5.759, 9.616, 15.553], [7.723, 0.655, 24.588], [7.395, 9.405, 22.775], [4.338, 5.781, 20.632], [7.145, 0.998, 19.261], [0.692, 7.808, 20.937], [10.164, 0.66, 24.537], [4.866, 9.412, 22.579], [9.066, 8.908, 16.07], [9.223, 2.352, 16.821], [1.033, 4.155, 23.064], [2.472, 4.154, 24.59], [4.913, 7.66, 24.537], [8.869, 5.905, 24.164], [6.136, 9.641, 18.761], [7.723, 4.155, 24.592], [2.146, 2.405, 22.776], [1.976, 0.544, 19.197], [7.213, 9.371, 16.788], [6.053, 0.571, 20.964], [6.519, 4.22, 18.692], [8.056, 2.82, 18.624], [2.473, 0.654, 24.59], [10.086, 1.191, 15.393], [8.056, 0.574, 17.455], [3.528, 7.662, 20.669], [7.395, 2.406, 22.776], [3.618, 5.904, 24.165], [3.618, 9.404, 24.163], [6.283, 4.157, 23.065], [7.956, 5.485, 19.254], [7.07, 7.24, 19.213], [9.893, 9.49, 20.463], [2.145, 9.405, 22.775], [8.752, 0.637, 20.312], [8.65, 8.343, 19.478], [5.506, 2.379, 18.964], [2.643, 2.371, 19.102], [5.028, 2.66, 15.333], [5.794, 4.176, 20.831], [3.104, 4.273, 20.751], [2.206, 6.54, 18.096], [4.181, 2.523, 20.498], [1.032, 0.655, 23.064], [8.869, 2.406, 24.165], [10.164, 4.16, 24.534], [10.118, 2.412, 22.58], [6.889, 7.476, 17.241], [7.724, 7.655, 24.589], [1.033, 7.655, 23.062], [8.868, 9.405, 24.164], [2.473, 7.654, 24.588], [10.117, 9.414, 22.578], [10.116, 5.914, 22.578], [4.77, 9.473, 20.409], [3.266, 9.42, 18.808], [0.602, 9.299, 18.704], [1.975, 7.879, 19.412], [2.145, 5.904, 22.775], [0.109, 10.124, 16.567], [6.282, 7.655, 23.064], [0.349, 1.209, 17.95], [6.282, 0.655, 23.063], [6.053, 7.723, 20.915], [7.396, 5.904, 22.778], [10.164, 7.66, 24.534], [3.527, 0.584, 20.69], [3.618, 2.404, 24.166], [4.868, 2.411, 22.581], [4.913, 4.159, 24.536], [4.914, 0.657, 24.536], [4.866, 5.914, 22.58], [7.934, 6.865, 14.476], [9.938, 6.464, 17.426], [2.713, 3.895, 16.939], [7.829, 2.994, 15.406], [4.736, 0.822, 13.861], [1.808, 9.504, 15.971], [5.28, 5.917, 18.889], [9.158, 2.561, 13.218], [7.017, 1.635, 9.131], [0.878, 0.521, 20.845], [10.313, 3.856, 17.183], [6.25, 4.559, 16.681], [3.843, 8.093, 16.492], [10.277, 3.103, 19.893]]}, "structure_after_r2SCAN": {"cell_angstrom": [10.5, 10.5, 30.0], "elements": "O Si O Si O O O Si Si Si Si O O O O O O O Si O O O O O O O O Si Si O O O Si Si Si Si O O O O O Si O Si Si O O Si O O O Si Si Si O O Si O O O O O O O O O O Si Si O O Si O O O Hf Hf O O O O Hf Hf O O Hf O O O Hf Hf O Hf O O O O O O Hf Hf Hf O Hf Hf O O O O O O O O O Hf Hf Hf O O O O Hf Hf O O O Hf O O Hf O Hf Hf O Hf O O O O Hf O O O O Rb Rb Rb O Ba O O Ba Rb O O O Ba Ba", "tags": "00011100100010000111001100100010110000110000111000011111110011111011111012211122112222122111112111222211121111111112222122222211112121212212222211111111111111", "positions_angstrom": [[5.39, 8.342, 6.042], [2.246, 3.444, 6.125], [2.34, 6.485, 8.11], [2.507, 8.957, 11.683], [9.061, 5.394, 10.878], [6.38, 9.151, 12.818], [1.194, 2.421, 5.408], [0.856, 8.887, 6.624], [7.797, 4.446, 10.344], [4.861, 2.137, 6.74], [2.404, 6.354, 6.48], [0.125, 1.775, 7.733], [9.944, 9.226, 10.381], [1.341, 10.381, 6.186], [5.27, 7.155, 8.357], [6.27, 3.005, 6.752], [5.158, 4.375, 8.6], [2.991, 3.947, 9.933], [1.703, 1.304, 11.344], [5.523, 6.734, 12.764], [3.773, 2.955, 5.833], [7.704, 4.504, 8.636], [8.991, 9.49, 12.826], [3.884, 4.802, 12.264], [3.962, 6.274, 6.112], [1.108, 8.76, 8.221], [2.484, 8.075, 10.326], [6.443, 4.4, 7.605], [5.823, 9.786, 6.655], [7.312, 9.922, 6.066], [7.635, 10.211, 10.737], [1.628, 7.661, 5.885], [5.865, 3.888, 15.299], [5.499, 5.143, 12.381], [0.986, 2.712, 8.713], [5.941, 8.342, 9.213], [6.418, 5.698, 6.613], [5.719, 9.681, 8.284], [2.744, 10.56, 11.446], [1.062, 8.785, 12.4], [4.353, 1.982, 8.291], [0.433, 1.247, 6.229], [5.031, 0.62, 6.182], [8.786, 10.09, 6.619], [10.298, 9.679, 11.928], [5.241, 8.412, 10.628], [3.723, 8.568, 12.682], [1.553, 7.498, 9.123], [9.752, 8.802, 6.356], [9.444, 0.815, 5.767], [1.853, 4.984, 5.79], [2.648, 4.087, 11.503], [0.084, 5.182, 10.373], [5.246, 8.197, 12.226], [0.28, 0.758, 11.935], [2.244, 2.61, 12.157], [7.566, 10.2, 12.4], [4.983, 2.573, 10.786], [0.121, 3.906, 9.36], [8.699, 10.322, 8.234], [7.582, 8.142, 9.282], [6.44, 5.088, 11.049], [6.186, 4.462, 13.669], [0.356, 6.613, 9.688], [1.542, 1.674, 9.804], [2.088, 3.343, 7.724], [1.22, 4.922, 11.545], [8.528, 9.433, 9.622], [4.394, 3.186, 9.468], [8.168, 3.023, 10.862], [7.284, 1.112, 12.971], [5.295, 6.881, 6.755], [5.442, 10.235, 15.363], [7.332, 1.433, 24.422], [7.004, 10.183, 22.608], [3.975, 6.528, 20.452], [6.771, 1.652, 19.048], [0.312, 8.596, 20.762], [9.772, 1.438, 24.371], [4.475, 10.189, 22.412], [8.747, 9.403, 15.95], [8.881, 2.949, 16.638], [0.641, 4.933, 22.897], [2.081, 4.932, 24.424], [4.522, 8.438, 24.37], [8.477, 6.683, 23.997], [5.749, 10.33, 18.578], [7.332, 4.933, 24.426], [1.754, 3.183, 22.609], [1.631, 1.345, 19.042], [6.908, 9.983, 16.595], [5.659, 1.331, 20.769], [6.162, 4.909, 18.502], [7.73, 3.489, 18.372], [2.082, 1.432, 24.423], [9.72, 1.677, 15.272], [7.875, 1.05, 17.411], [3.152, 8.415, 20.513], [7.004, 3.184, 22.61], [3.226, 6.682, 23.998], [3.227, 10.181, 23.997], [5.891, 4.934, 22.898], [7.626, 6.156, 19.066], [6.732, 7.926, 19.078], [9.516, 10.257, 20.324], [1.754, 10.183, 22.609], [8.334, 1.396, 20.206], [8.29, 9.06, 19.359], [5.197, 3.084, 18.778], [2.371, 3.129, 18.883], [4.464, 3.173, 15.177], [5.445, 4.912, 20.64], [2.78, 5.007, 20.604], [1.846, 7.253, 18.037], [3.855, 3.264, 20.325], [0.64, 1.433, 22.898], [8.478, 3.184, 23.999], [9.772, 4.938, 24.367], [9.726, 3.19, 22.413], [6.514, 8.126, 17.112], [7.332, 8.433, 24.423], [0.642, 8.433, 22.895], [8.477, 10.183, 23.998], [2.081, 8.432, 24.421], [9.726, 10.192, 22.412], [9.725, 6.692, 22.412], [4.395, 10.22, 20.243], [2.899, 10.186, 18.645], [0.222, 10.119, 18.572], [1.619, 8.656, 19.268], [1.754, 6.682, 22.609], [-0.296, 10.69, 16.5], [5.891, 8.433, 22.897], [0.014, 2.111, 17.774], [5.891, 1.432, 22.897], [5.672, 8.461, 20.731], [7.004, 6.682, 22.611], [9.773, 8.438, 24.368], [3.134, 1.342, 20.531], [3.227, 3.182, 23.999], [4.476, 3.189, 22.415], [4.522, 4.937, 24.37], [4.522, 1.435, 24.369], [4.475, 6.692, 22.414], [7.691, 6.855, 14.856], [9.719, 7.007, 17.394], [2.149, 4.325, 16.507], [7.175, 2.942, 15.42], [4.788, 1.368, 13.51], [1.371, 10.028, 15.875], [4.946, 6.599, 18.694], [8.913, 3.042, 13.316], [7.006, 1.646, 9.144], [0.473, 1.338, 20.672], [9.54, 4.627, 15.951], [5.949, 5.045, 16.438], [3.529, 8.798, 16.398], [9.706, 3.674, 19.945]]}, "run_times": ["melt and quench of 2 cells with the learned potential PET-MAD, 64 runs (158 atoms): 2,030 to 7,822 s each on 4 vCPUs (AMD EPYC, Intel Xeon).", "r²SCAN relaxation, 126 runs (158 atoms): 132 to 1,208 s each on 16 vCPUs (AMD EPYC, Intel Xeon).", "HSE06 single point, 4 runs (158 atoms): 403 to 913 s each on 16 vCPUs (AMD EPYC, Intel Xeon)."]}